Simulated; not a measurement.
{"formula": "Na3Ce2ZrSe6", "space_group": "C2/m", "property": "Bader charges", "method": {"name": "r²SCAN+rVV10, with Bader's analysis of the density", "program": "our DFT code", "known_error": "In our tests on over 100 crystals, our DFT code's and VASP's mean charges of an element differed by 0.01 e in the median, and by about 0.3 e at most, in perchlorates, where our DFT code's match a calculation with all the electrons."}, "notes": ["A Bader charge is not an oxidation state: in a salt it's usually smaller, and in an alloy it also counts how the atoms share the space.", "Our own script averages the atoms' charges, and gives any maximum of the density on a bond between two like atoms of a non-metal or metalloid to those atoms.", "The remaining notes are on the crystal's structure and ground state.", "r²SCAN leaves the 4f electron of trivalent Ce at the Fermi level, which can make an insulator a metal. A partly filled 4f shell has several states in r²SCAN, and a calculation can end in one that is up to 0.1 eV per atom above the lowest.", "Beside the open 4f shell of trivalent Ce, Eu or Yb, the gap in r²SCAN+rVV10 usually opens at the 4f levels, and was 4 to 8 times too narrow in our tests on five oxides.", "r²SCAN+rVV10 can choose the wrong magnetic order, or give one to a crystal that really has none."], "structure": {"cell": {"a": 7.276, "b": 12.353, "c": 7.284, "beta": 108.74}, "sites": [["Na", "2a", 0, 0, 0], ["Na", "4g", 0, 0.3318, 0], ["Ce", "4h", 0, 0.1713, 0.5], ["Zr", "2d", 0, 0.5, 0.5], ["Se", "4i", 0.266, 0, 0.7293], ["Se", "8j", 0.24, 0.3435, 0.7397]], "relaxed_in": "r²SCAN+rVV10", "starting_structure": "a calculated one from the Alexandria database"}, "values": {"mean_charges_e": {"Na": 0.86, "Ce": 1.76, "Zr": 1.86, "Se": -1.33}, "mean_basin_volumes_Å3": {"Na": 9.6, "Ce": 21.1, "Zr": 15.4, "Se": 37.3}}, "ground_state": {"method": "r²SCAN+rVV10", "program": "our DFT code", "energy_above_hull_meV_per_atom": 38, "magnetic_order": "antiferromagnetic"}, "run_times": {"this_property": ["Our DFT code, r²SCAN+rVV10 single point with Bader charges (24 atoms, 144 k-points, spin-polarised): 3.9 min on 16 vCPUs (Intel Xeon)."]}}